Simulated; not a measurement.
{"fragment": "MoO2F2", "formula": "MoO2F2", "covered_by": "B*, 26 in the cell, or 23.2 a nm²", "face": "Mo(110)", "about": "Part of a network of reactions for the thermal atomic layer deposition of Mo on itself. The slab was cut from the crystal at rev-vdW-DF2's lattice (a = 3.149 Å), and is 6.7 Å thick, with its lowest 50% of atoms held. In rev-vdW-DF2's tests of this slab with Cl, CO and an adatom, a finer k-mesh than the energies' moved an energy of adsorption by up to 0.03 eV (1.5%), a wider cell (where the site was the same) by 0.02 eV (0.8%), and more held layers by 0.02 eV (0.9%), where the percentages are of those energies' mean size. ", "method": "Plane-wave PAW DFT in our DFT code. rev-vdW-DF2 made the structures and vibrations, from starts that learned potentials proposed, and r²SCAN+rVV10, optB88-vdW and RPBE are single points on those structures. optB88-vdW is close kin to rev-vdW-DF2, so their agreement shows little. RPBE has no dispersion, so it binds large fragments too weakly, to the slab and to each other. A star marks what is adsorbed. Energies are electronic, with no zero-point energy unless they say so. PET-MAD ran with D3 dispersion. The slab is Mo64, with its lowest 32 atoms held, in a cell of 1.12 nm² by 27.5 Å, with a dipole correction. Its k-mesh is 2×2 shifted for structures and 3×3 for energies, which are extrapolated from a Gaussian smearing of 0.2 eV. Each energy had a search for lower electronic states. rev-vdW-DF2's also tested for a magnet, and the other methods have spin only where it found one. In a bond or a structure the slab's atoms are marked (s) and the layer's (l), and z is from the slab's highest atom under the layer alone. Atoms count as bonded within 1.22 times the sum of their covalent radii plus 0.1 Å, and hollows of different stacking aren't told apart. Wavenumbers are with the slab held still, so by the reduced mass the stretch of a bond to one of its atoms is too low, by up to about half where that atom is much the lighter. The layer is held still too, so the stretch of a heavy atom's bond to one of its light atoms can be several times too low. The layer serves as the surface. Its atoms stay near their places in the lowest arrangement found in which all touch the slab, and none of the slab's moves by over about 1.8 Å. Each energy is taken against that layer alone. Whatever the equation names is added to the whole layer. Whether such a layer would form, or last at a process's temperature, isn't tested here.", "the_layer_alone_in_rev-vdW-DF2": {"copies_by_their_bonds": {"B to 3 Mo": 22, "B to 4 Mo": 4}, "contacts_of_bonding_length_between_copies": {"B–B": 40}}, "known_errors": ["Against 9 binding energies of H, O and small molecules on Ru, Rh and Ir, derived from measurements, the mean absolute error was 0.33 eV (29% of the mean size) in rev-vdW-DF2, 0.49 (43%) in r²SCAN+rVV10, 0.33 (29%) in optB88-vdW and 0.29 (25%) in RPBE. In rev-vdW-DF2, all of them were too strong. RPBE's error is mostly that of NH₃ and two alkanes, which it binds too weakly or not at all. In rev-vdW-DF2, 7 differences between them of over 0.2 eV (0.61 on average) were 25% off, and 100% had the right sign. So rev-vdW-DF2 missed our pass mark (0.2 eV and 25%, with differences under 50% off and 85% right in sign). Trends between faces are barely tested. No measured case had a halogen, a precursor or a large ligand, or was on Mo or a compound.", "In all 26 whole reactions that were checked against tabulated enthalpies (of metal halides, carbonyls and RuO₄), all four methods put the way from the gaseous precursor to the film too far uphill, by a mean 1.6 to 1.9 eV a molecule (47% to 57% of the mean size). Their spread doesn't show this error, and how it's shared among the steps is unknown.", "That check is of clean faces. Among spectators only two values were checked, water's binding among O on Ru and CO's barrier to burning among O on Rh (with 0.44 of a layer, against the measured 0.5), and the mean absolute error was 0.18 eV (20% of the mean size) in rev-vdW-DF2, 0.33 (37%) in r²SCAN+rVV10, 0.18 (21%) in optB88-vdW and 0.27 (30%) in RPBE. These are too few for a pass.", "A lower arrangement may exist. A fragment that is no step's reactant has seldom had such a start.", "Of 161 random states and tops on covered faces, a search twice as long from another seed found one lower by over 0.1 eV for 29 (18%), by 1.12 eV at most, and only a higher one for 25. It found one for 1 of the 2 that had none.", "In 14 random cases with no spin in the narrower cells, VASP's r²SCAN+rVV10 gave the saddles' heights over their two ends within 0.008 eV of this program's on average (1.0% of their mean size), and 0.04 eV at worst."], "search": "The learned potential PET-MAD relaxed 112 starts, and then 96 changes to the lowest. The starts brought the free molecule down onto the layer, so a lower form may lie behind a barrier. Another learned potential relaxed the lowest again, with more starts. DFT relaxed 6 of the proposed structures. The given state is from one that was taken from the path of a step.", "reaction": "MoO2F2(g) → MoO2F2*", "its_energy_eV": {"covered": {"rev-vdW-DF2": -1.82, "r²SCAN+rVV10": -1.98, "optB88-vdW": -1.9, "RPBE": -0.7, "range": "1.28 eV, 80% of their mean size (0.16 eV without RPBE)", "signs": "agree"}, "clean": {"rev-vdW-DF2": -4.05, "r²SCAN+rVV10": -4.54, "optB88-vdW": -4.08, "RPBE": -2.51}}, "rise_from_the_clean_face_eV": {"rev-vdW-DF2": 2.23, "r²SCAN+rVV10": 2.56, "optB88-vdW": 2.18, "RPBE": 1.81, "range": "0.75 eV, 34% of their mean size (0.38 eV without RPBE)", "signs": "agree"}, "in_rev-vdW-DF2": {"bonded": "Mo to 2 B; O to 1 B", "bonded_on_the_clean_face": "Mo to 4 Mo; O to 3 Mo (×2)", "bonds_to_the_slab_Å": {"Mo1–B(l)": [2.43, 2.81], "O5–B(l)": [1.35]}, "own_bonds_Å": {"Mo1–F2": 1.87, "Mo1–F3": 1.87, "Mo1–O4": 1.67, "Mo1–O5": 1.91}, "bader_charge_e": -0.7, "bader_charges_e": {"Mo1": 2.46, "F2": -0.57, "F3": -0.59, "O4": -0.69, "O5": -1.3}, "work_function_eV": {"the_layer_alone": 5.95, "with_it": 6.29}, "structure_Å": "Mo1 0.00 0.00 3.60; F2 -1.52 -0.45 4.60; F3 0.66 -1.71 3.97; O4 1.09 1.00 4.39; O5 -1.06 1.26 2.64; B(l) 1.11 -0.34 1.47; B(l) -0.55 -1.17 1.10; B(l) -1.78 1.71 1.59"}, "doubts": ["Some of these results are doubtful; see the notes after them."], "notes_on_the_results": {"doubts": ["On PET-MAD 37 of 112 starts of MoO2F2* on the clean face broke up, so it may split as it lands. Its state is only the lowest that stayed whole."]}, "run_times": ["a search for a fragment's layers with the learned potential PET-MAD (90 atoms): 1,291 s on 16 vCPUs (AMD EPYC).", "anneals by molecular dynamics, and relaxations with a learned potential, and not DFT (90 atoms): 108 s on one shared H100.", "relaxations with a learned potential, and not DFT, 2 runs (90 to 95 atoms): 1 to 17 s each on one shared H100.", "rev-vdW-DF2 relaxation of a slab in our DFT code, 11 runs (90 to 95 atoms): 45 to 614 s each on 16 vCPUs (AMD EPYC, Intel Xeon).", "rev-vdW-DF2 single point on a slab in our DFT code, with a search for lower electronic states, 4 runs (90 to 95 atoms): 60 to 453 s each on 16 vCPUs (AMD EPYC, Intel Xeon).", "a search for a fragment's poses with the learned potential PET-MAD (95 atoms): 598 s on 16 vCPUs (AMD EPYC).", "r²SCAN+rVV10 single point on a slab in our DFT code, with a search for lower electronic states, 2 runs (90 to 95 atoms): 160 to 189 s each on 16 vCPUs (AMD EPYC).", "optB88-vdW single point on a slab in our DFT code, with a search for lower electronic states, 2 runs (90 to 95 atoms): 83 to 85 s each on 16 vCPUs (Intel Xeon).", "RPBE single point on a slab in our DFT code, with a search for lower electronic states, 2 runs (90 to 95 atoms): 70 to 106 s each on 16 vCPUs (Intel Xeon).", "rev-vdW-DF2 force constants of an adsorbate by finite differences in our DFT code (95 atoms): 456 s on 16 vCPUs (AMD EPYC)."]}